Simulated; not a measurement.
{"formula": "Ca5Co3Si4O16", "space_group": "P-1", "property": "magnetic ordering temperature, exchange couplings and magnons", "method": {"name": "r²SCAN+U (U = 2.3 eV on Co) fit to collinear orders' energies, with a classical Monte Carlo", "program": "The DFT code and UppASD 6.0.2", "known_error": "On oxides and fluorides with a U it was mostly too low, and came within a quarter of the measured ordering temperature for 7 of 9 in our first test but only 1 of 11 in a second, where it gave 0.1 to 2 times the measured one, and it was far too high for a ferromagnetic iodide."}, "notes": ["These values belong to the calculated collinear order, which may well not be the real one, and another order would have others.", "The couplings are from the energies of collinear orders, with the relaxed crystal held. 13 runs were made, in cells of up to 56 atoms. The k-meshes have 12 to 24 points.", "The model leaves out anisotropy, which can hold a collinear order against a small gain.", "The Curie–Weiss temperature is much rougher than an ordering temperature, and can have the wrong sign where couplings compete.", "A coupling's neighbours are the number of such pairs that an atom of its first site has, on average.", "With the same couplings, quantum spins S would have mean-field and Curie–Weiss temperatures (S + 1)/S times as large as these classical ones.", "With a U the couplings and magnons may still be too strong. Classical spins order too low, which can hide that in the temperature.", "An element's sites are numbered as they come in the structure.", "The remaining notes are on the crystal's structure and ground state.", "In our tests on oxides, the gap in r²SCAN with a U missed measured ones by 0.5 eV on average, and was about as often too wide as too narrow.", "r²SCAN+U can choose the wrong magnetic order, or give one to a crystal that really has none."], "caution": "Some of these results are doubtful; see the notes after them.", "structure": {"cell": {"a": 4.889, "b": 6.479, "c": 11.151, "alpha": 88.94, "beta": 89.1, "gamma": 89.34}, "sites": [["Ca", "1a", 0, 0, 0], ["Ca", "2i", 0.0204, 0.743, 0.7189], ["Ca", "2i", 0.4822, 0.7529, 0.2269], ["Co", "1c", 0, 0.5, 0], ["Co", "1f", 0.5, 0, 0.5], ["Co", "1h", 0.5, 0.5, 0.5], ["Si", "2i", 0.087, 0.2484, 0.5808], ["Si", "2i", 0.4199, 0.2684, 0.09], ["O", "2i", 0.2185, 0.4482, 0.6464], ["O", "2i", 0.2173, 0.0451, 0.6493], ["O", "2i", 0.246, 0.7499, 0.4241], ["O", "2i", 0.2473, 0.2499, 0.449], ["O", "2i", 0.2484, 0.73, 0.9116], ["O", "2i", 0.2701, 0.4659, 0.1544], ["O", "2i", 0.2863, 0.2682, 0.9548], ["O", "2i", 0.2977, 0.0618, 0.1583]], "relaxed_in": "r²SCAN+U (U = 2.3 eV on Co)", "starting_structure": "a calculated one from the Materials Project"}, "values": {"curie_temperature_K": null, "mean_field_temperature_K": null, "curie_weiss_temperature_K": 4.7, "model_keeps_the_order": false, "magnon_bandwidth_meV": null, "mean_spins_with_what_they_induce_μB": {"Co1": 3.0, "Co2": 3.0, "Co3": 3.0}, "chief_couplings": [{"pair": "Co2–Co3", "distance_Å": 3.24, "neighbours": 2, "J_meV": 1.54}, {"pair": "Co2–Co3", "distance_Å": 5.83, "neighbours": 2, "J_meV": -0.45}, {"pair": "Co1–Co1", "distance_Å": 4.89, "neighbours": 2, "J_meV": -0.2}, {"pair": "Co2–Co2", "distance_Å": 4.89, "neighbours": 2, "J_meV": -0.07}, {"pair": "Co3–Co3", "distance_Å": 4.89, "neighbours": 2, "J_meV": -0.09}, {"pair": "Co1–Co3", "distance_Å": 6.05, "neighbours": 2, "J_meV": 0.02}]}, "ground_state": {"method": "r²SCAN+U", "program": "dft", "energy_above_hull_meV_per_atom": 0, "magnetic_order": "ferromagnetic", "kind_of_order_is_decided_in_this_method": false}, "notes_on_the_results": {"notes": ["They are fitted to E = −Σ J e·e over pairs of unit vectors, so a positive J favours parallel spins. There are 7 couplings, out to 6.1 Å, which take in those of longer bonds. Of the couplings, 1 is too small to tell from none, and taken as none. The fit has no separate term for one bond within that reach, at 5.90 Å, so its coupling is either missing or taken in by others. The fit misses the energies by 0.01 meV per spin, where those energies span 2.7 meV per spin. One of the orders lies 0.85 meV per spin below the calculated order.", "All of one atom's couplings add up to: Co1 −0.38, Co2 +2.04, Co3 +2.02 meV.", "Cooled in UppASD, the model ends in another collinear order, 0.84 meV per spin below this order. That gain is 57.9% of the cooled state's energy. In that state the Co1–Co1 pairs at 4.89 Å that are parallel in this order have a mean cosine of −1.00, and the Co2–Co3 pairs at 5.83 Å that are parallel in this order have a mean cosine of −1.00.", "In a classical Monte Carlo (UppASD) the cooled state orders at 6.2 K, against 16 K in mean field. Since that state isn't the collinear order that was calculated, neither of its temperatures is given as a value. In one direction its order has next to no stiffness, since its layers or chains are hardly coupled or since couplings cancel, and a lone layer or chain of such spins never quite orders. So the Monte Carlo's figure is only an estimate: the temperature at which the order spreads across the finite sample that was simulated, or across one of its layers. Whether and where the real crystal orders would depend on its anisotropy and on quantum fluctuations, which are left out.", "The remaining notes are on the crystal's structure and ground state.", "The magnetic order is undecided, since the lowest states are too close to rank with confidence.", "The gap depends on the order: in r²SCAN+U and on the same k-points, another state, with opposed spins and no net moment, has a gap that is 0.10 eV wider."]}, "run_times": {"this_property": ["r²SCAN+U single point, 13 runs (spin-polarised): from 8 s (28 atoms, 24 k-points) to 45 s (56 atoms, 12 k-points) on 16 vCPUs (AMD EPYC), summing to 5.7 min.", "UppASD, classical Heisenberg Monte Carlo temperature scan with the model's ground state (3 spins and 9 couplings per cell, supercells of some thousands of spins): 38 s on 16 vCPUs (AMD EPYC).", "Together these used 1.7 vCPU-hours."]}}